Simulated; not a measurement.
{"formula": "Ag3Au4Ga4", "space_group": "P-1", "property": "orbital make-up of the electronic states", "method": {"name": "r²SCAN, with Löwdin's projections of the states", "program": "our DFT code", "known_error": "In our tests on 61 crystals, our DFT code and VASP agreed within 0.05 eV on a centre and 1 point on a share nine times in ten, but another choice of orbitals often changes a share by 10 to 60% of itself, and typically moves a centre by 0.1 eV, or by 0.3 for an early metal's d and 0.7 for a metal's p."}, "notes": ["Our DFT code projects the states on free atoms' orbitals, made orthogonal by Löwdin's method, and our own script averages over energy, so counts and shares are approximate.", "A shell's centre is the mean energy of the middle 80% of its filled states, over all its element's atoms, and its marks are the means around their 10% and 90% points. Its count includes its share of the bonds, so a formally empty shell has one too.", "Energies are from the Fermi level, and states are counted down to −12 eV, or −17 for Ga 4s and Ga 4p. A shell may have gaps between its marks, so its centre is a mean and needn't be a level. Weight in a distant band can pull a mark far out, and the centre too.", "Densities of states are of both spins, and are converged to about 5%, except beside narrow peaks and in dips. Those at the Fermi level are averaged over about 0.1 eV, so beside a steep edge they take in its tail.", "The rest of the states lies in shells that aren't named, such as most elements' outer s, or in no orbital, as between the atoms. Most metals' empty p shells aren't projected on, so their neighbours' counts and shares take in part of that weight.", "These states are calculated without spin–orbit coupling, which would split Au 5d.", "The remaining notes are on the crystal's structure and ground state.", "The crystal's structure is within 0.1 Å of space group Immm."], "values": {"filled_shells": {"Ag 4d": {"electrons_per_atom": 9.8, "centre_eV": -4.88, "lower_mark_eV": -6.3, "upper_mark_eV": -3.6}, "Au 5d": {"electrons_per_atom": 9.6, "centre_eV": -5.04, "lower_mark_eV": -6.5, "upper_mark_eV": -3.2}, "Ga 4s": {"electrons_per_atom": 1.3, "centre_eV": -6.34, "lower_mark_eV": -9.9, "upper_mark_eV": -1.1}, "Ga 4p": {"electrons_per_atom": 2.3, "centre_eV": -4.22, "lower_mark_eV": -8.4, "upper_mark_eV": -0.7}}, "states_at_the_fermi_level_per_eV_per_atom": 0.29, "mean_states_per_eV_per_atom_in_ranges_from_the_fermi_level": {"−1.5 to 0 eV": 0.29, "−0.3 to 0 eV": 0.28, "0 to 0.3 eV": 0.28, "0 to 1.5 eV": 0.27}, "shares_at_the_fermi_level_percent": {"Ga 4p": 43, "Ga 4s": 16, "Au 5d": 12, "Ag 4d": 5, "the rest": 24}, "states_at_the_fermi_level_per_eV_per_atom_of_its_element": {"Ag 4d": 0.058, "Au 5d": 0.094, "Ga 4s": 0.13, "Ga 4p": 0.34}}, "structure": {"cell": {"a": 2.998, "b": 4.554, "c": 14.209, "alpha": 99.04, "beta": 96.26, "gamma": 90.21}, "sites": [["Ag", "1a", 0, 0, 0], ["Ag", "2i", 0.1407, 0.6418, 0.2805], ["Au", "2i", 0.3164, 0.8142, 0.6308], ["Au", "2i", 0.4508, 0.4509, 0.9006], ["Ga", "2i", 0.269, 0.2678, 0.5362], ["Ga", "2i", 0.4058, 0.9093, 0.8167]], "relaxed_in": "r²SCAN", "starting_structure": "a calculated one from the Alexandria database"}, "ground_state": {"method": "r²SCAN", "program": "our DFT code", "energy_above_hull_meV_per_atom": 79, "magnetic_order": "none"}, "notes_on_the_results": {"notes": ["Within 1.5 eV of the Fermi level the density of states, per eV and atom and averaged over about 0.1 eV, is highest (0.35) at −1.20 eV. Within 1.5 eV of the Fermi level it is lowest (0.24) at +0.75 eV."]}, "run_times": {"this_property": ["Our DFT code, r²SCAN single point with density of states (11 atoms, 288 k-points, 1,650-point k-mesh for the density of states): 2.8 min on 16 vCPUs (Intel Xeon)."]}}